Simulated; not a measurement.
{"series": "Crystals of Mo with 2 ligands bound by 1 N, 2 ligands bound by 2 N", "what_changes": "the ligands, or the crystal's form", "about": "These values are gathered from the members' own records, and the series may have further members that aren't given here. A pair of members is compared in the methods that have both. The methods disagree on it if two put it in opposite orders, each by more than any stated margin, and it's otherwise too close to tell if one is within that margin. Signs are counted likewise. A percentage is null where the mean size is within the margin. Agreement between methods doesn't show that they're right.", "quantities": [{"quantity": "the static energy of sublimation, in kJ/mol", "methods_and_checks": ["Plane-wave PAW DFT in VASP 6.6.1, at 520 eV, without spin–orbit coupling. rev-vdW-DF2 relaxed the crystal, with its cell and in its starting symmetry unless a mode at Γ proved clearly unstable, and the free molecule. r²SCAN-D4, r²SCAN+rVV10 and, in all but the dearest crystals, PBE0-D4 are single points on those structures. The compound is taken to stay this crystal and to evaporate whole: melting, other crystal forms, the loss of a ligand and decomposition weren't calculated, so a value doesn't show that it can be sublimed. In a check against measurements, rev-vdW-DF2 met our marks for enthalpies and temperatures, but missed our mark for changes between like compounds. They're mostly halides, carbonyls, cyclopentadienyls and β-diketonates, with no amide or alkoxide. Some vibrations, single points and gases' shapes were redone after its first scores. On 69 measured crystals the enthalpy's mean error was 13% in rev-vdW-DF2, 13% in r²SCAN-D4, 19% in r²SCAN+rVV10 and 11% in PBE0-D4, with biases of +8%, +3%, +17% and +3%. Part of that is the measurements', as two of one compound differ by 13% on average, in the 39 that have several. In rev-vdW-DF2 the change between 92 like pairs was off by 14 kJ/mol (81% of its mean size), with the right sign in 40 of the 53 changes of 10 kJ/mol or more. On 29, the kelvins at which a measured pressure is reached were off by 8%, 12%, 8% and 12%, in that order of methods, and the pressures by a mean 1.0, 1.6, 1.0 and 1.7 powers of ten. For the 16 metal-organics, hypothetical packings included, log10 of the calculated pressure over the measured one averaged +1.2, +1.9, +0.1 and +2.4, and 9 M(acac)3's entropies of sublimation were 12 to 20% too high, which r²SCAN+rVV10's high enthalpies offset. Hypothetical packings were off by 24% in 25 enthalpies and 15% in 6 temperatures, in rev-vdW-DF2. The worst temperature, ZrBr4's, was off by -44%."], "members": [{"member": "Mo(C11H19N2)2(NtBu)2 (C11H19N2 is CC(C)(C)c1cc(C(C)(C)C)[n-]n1; NtBu is CC(C)(C)[N-2]) in P2_1/c, COD 7006911", "rev-vdW-DF2": 152.7, "r²SCAN-D4": 130.0, "r²SCAN+rVV10": 154.0, "PBE0-D4": 124.8}, {"member": "Mo(C12H10N3)2(NtBu)2 (C12H10N3 is c1ccc(N=N[N-]c2ccccc2)cc1; NtBu is CC(C)(C)[N-2]) in P2_1/c, COD 7006917", "rev-vdW-DF2": 179.5, "r²SCAN-D4": 165.5, "r²SCAN+rVV10": 186.0, "PBE0-D4": 162.7}], "agreement": {"margin": 2.0, "all methods": {"on_each_member's_sign": {"agree": 2, "disagree": 0}, "on_each_pair's_order": {"agree": 1, "disagree": 0}}, "r²SCAN-D4 against rev-vdW-DF2": {"on_each_member's_sign": {"agree": 2, "disagree": 0}, "on_each_pair's_order": {"agree": 1, "disagree": 0}, "mean_difference": -18.3, "mean_absolute_difference_as_percent_of_the_mean_size": 11.0, "mean_absolute_difference_in_changes_between_members_as_percent_of_their_mean_size": 32.5}, "r²SCAN+rVV10 against rev-vdW-DF2": {"on_each_member's_sign": {"agree": 2, "disagree": 0}, "on_each_pair's_order": {"agree": 1, "disagree": 0}, "mean_difference": 3.9, "mean_absolute_difference_as_percent_of_the_mean_size": 2.3, "mean_absolute_difference_in_changes_between_members_as_percent_of_their_mean_size": 19.4}, "PBE0-D4 against rev-vdW-DF2": {"on_each_member's_sign": {"agree": 2, "disagree": 0}, "on_each_pair's_order": {"agree": 1, "disagree": 0}, "mean_difference": -22.4, "mean_absolute_difference_as_percent_of_the_mean_size": 13.5, "mean_absolute_difference_in_changes_between_members_as_percent_of_their_mean_size": 41.4}}}]}